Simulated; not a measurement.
{"formula": "NbMnSi", "space_group": "P-62m", "property": "optical response and colour of a metal", "method": {"name": "r²SCAN", "program": "dft", "known_error": "In our tests on 21 metals, its reflectance near 633 nm missed the measured one by 4 percentage points in the median, but by 19 to 28 in copper, TiN and AuAl₂, and in an earlier test by 38 in VN."}, "notes": ["The spectrum is that of independent particles, without local fields or spin–orbit coupling. The free electrons' damping isn't calculated, but taken as 0.1 eV. The transitions between bands are smeared by 0.1 eV, and their lifetimes, which would smooth peaks and dips, are left out.", "A reflectance is a flat surface's at normal incidence, and the colour is that of its mirror reflection in daylight. They and ε are means over polarisations. The film is free-standing and has that mean ε, and the sunlight is AM1.5G. The sphere is far smaller than the wavelength, and a value for a range is a mean over photon energy.", "These are the figures of the magnetic order that is given, and can change much with that order. The plasma energy and colour can be far off if the moments are false. Its magnetic order, with its orbitals, has less symmetry than the structure, and so adds to any difference between polarisations. Domains, or warmth, would average that part out.", "The lowest plasmon is taken as the first energy at which ε₁ rises through zero with an ε₂ under 2, or under 5 if that zero is sharp. The strongest peak of energy loss can lie far higher. Over 8 eV ε₁ often grazes zero, so the plasmon can be many eV wide, and another zero could have counted. Its energy hasn't been tested against measurement.", "The remaining notes are on the crystal's structure and ground state.", "A real form can lie above another if it is made at high pressure or temperature. DFT can also misrank two forms, as r²SCAN puts rutile above anatase, and hcp Co above bcc.", "r²SCAN can give a metal moments that are too large, or that the real one lacks, and can choose the wrong order."], "caution": "The crystal's structure or ground state is in some doubt; see the notes after the results.", "values": {"unscreened_plasma_energy_of_free_electrons_eV": 1.84, "polarisation_of_plasmon_and_onset": "across c", "lowest_plasmon_eV": 20.4, "interband_onset_eV": null, "reflectance_percent": {"450 nm": 49, "550 nm": 51, "633 nm": 53, "650 nm": 53}, "permittivity_at_633_nm": {"ε1": 3.8, "ε2": 22}, "interband_ε2": {"0.5 eV": 70, "0.75 eV": 42, "1 eV": 41, "1.25 eV": 33, "1.5 eV": 24, "2 eV": 22, "3 eV": 15, "5 eV": 9.8}, "colour_CIELAB": {"L*": 77, "a*": 0, "b*": 3, "C*": 3}, "sunlight_absorbed_by_an_opaque_piece_percent": 45, "daylight_through_a_10_nm_film_percent": 23, "width_of_hyperbolic_range_eV": null, "absorption_of_a_small_sphere_in_water_um2_per_um3": {"400 to 700 nm": 13, "700 to 1350 nm": 4.8}, "mean_interband_ε2_from_800_to_2500_nm": 39}, "structure": {"cell": {"a": 6.495, "c": 3.538}, "sites": [["Nb", "3f", 0.4112, 0, 0], ["Mn", "3g", 0.7503, 0, 0.5], ["Si", "1a", 0, 0, 0], ["Si", "2d", "1/3", "2/3", 0.5]], "relaxed_in": "r²SCAN", "starting_structure": "a measured one from the Crystallography Open Database"}, "ground_state": {"method": "r²SCAN", "program": "dft", "energy_above_hull_meV_per_atom": 11, "magnetic_order": "antiferromagnetic"}, "notes_on_the_results": {"notes": ["The plasmon is given for light polarised across c, where the crystal conducts best. That polarisation's ε₁ first rises through zero at 0.66 eV, but with an ε₂ of 47 that is too damped to count as a plasmon. The lowest zero that is sharp, or has little loss, is the plasmon at 20.40 eV.", "For light polarised across c, the ε₂ of the transitions between bands is already over 1 at 0.3 eV, the lowest energy that is looked at, so no onset is given. A clear window, in which it stays under 1 just above the plasmon, is looked for only where the plasmon lies under 5 eV.", "At 633 nm, depending on the polarisation, the reflectance runs from 50 to 54%, a contrast of 4 points.", "The absorption of a small sphere of it in water has no strong, clear peak between 0.5 and 5 eV, but rises to 46 μm² per μm³ by 5 eV. The sphere's plasmon needs ε₁ near −3.5 and a small ε₂.", "From 5.56 eV to 6.54 eV, ε₁ is negative for one polarisation and positive for another, and that is the widest of several such stretches. But to count as hyperbolic it has to be larger in size than ε₂ in both, and no such range is 0.05 eV wide. Within that stretch it comes nearest at 6.28 eV, where ε is 0.49 + 8.4i across c and −0.91 + 8.1i along c.", "The order of its spins splits polarisations that the structure makes alike, so its contrast between polarisations and any hyperbolic range may owe something to that order, and aren't given as values.", "The remaining notes are on the crystal's structure and ground state.", "The crystal lies 11 meV per atom above another structure of this formula, one built by analogy with a form of NbFeSi, in space group Pnma.", "In its magnetic order, a distortion shifts atoms by up to 0.02 Å, which is averaged out in the structure that is given."]}, "run_times": {"this_property": ["r²SCAN single point with independent-particle optics (18 atoms, 448 k-points, 140 empty bands, spin-polarised): 74 min on 16 vCPUs (AMD EPYC)."]}}